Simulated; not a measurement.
{"formula": "BaSrMgTaO6", "space_group": "F-43m", "property": "magnetic ground state among collinear orders", "method": {"name": "r²SCAN", "program": "dft", "known_error": "On oxides and halides that come out as metals without a U in our tests, it told rightly whether a magnet has a net moment or is an antiferromagnet in 25 of 44, and gave moments to 32 of 38 that have no magnetic order. Its competing phases and elements may have used any of our builds. Put on one zero, their energies agreed within 0.13 meV per atom in nine of ten, but about one magnetic run in fifty ended in another state."}, "notes": ["The moments are spins alone, and a site's is that within a sphere whose radius is about 0.4 of its atom's shortest bond.", "The values with spin–orbit coupling rest on a further run, with no atom moved and the spins started along c. All the others leave it out.", "r²SCAN can give a metal moments that are too large, or that the real one lacks, and can choose the wrong order."], "caution": "Some of these results are doubtful; see the notes after them.", "values": {"magnetic_order": "ferromagnetic", "kind_of_order_is_decided_in_this_method": true, "net_moment_μB_per_formula_unit": 1.0, "magnetisation_T": 0.087, "site_moments_μB": {"O": 0.17}, "spin_polarisation_at_fermi_level_percent": -98, "whole_band_gap_of_the_insulating_spin_eV": 5.01, "with_spin_orbit": {"sizes_of_spin_moments_μB": {"O": 0.17}, "net_spin_moment_μB_per_formula_unit": 1.0}, "without_it_on_the_same_k_points": {"sizes_of_spin_moments_μB": {"O": 0.17}, "net_spin_moment_μB_per_formula_unit": 1.0}, "list_of_orders": [{"order": "parallel spins", "energy_meV_per_magnetic_atom": 0}, {"order": "no moments", "energy_meV_per_magnetic_atom": 6.2}]}, "structure": {"cell": {"a": 8.107}, "sites": [["Ba", "4a", 0, 0, 0], ["Sr", "4b", 0.5, 0.5, 0.5], ["Mg", "4c", 0.25, 0.25, 0.25], ["Ta", "4d", 0.75, 0.75, 0.75], ["O", "24g", 0.5056, 0.25, 0.25]], "relaxed_in": "r²SCAN", "starting_structure": "a calculated one from the Alexandria database"}, "ground_state": {"method": "r²SCAN", "program": "dft", "energy_above_hull_meV_per_atom": 89}, "notes_on_the_results": {"notes": ["By their coarse meshes of k-points, the list's energies can be several meV off.", "The polarisation is averaged over about 0.1 eV, and is negative since it favours the minority spin.", "This is the lowest state found from seven collinear starts. The list's distances and energies, per O, are from rougher runs with fewer k-points, on the structure relaxed from parallel spins. With the full k-points, and relaxed only where that promised a gain, the best other state lies 6.4 meV per O higher.", "It is a half-metal, with its gap in the majority spin. The crystal's carriers and moments are those of holes in its anions' p bands. A functional without exact exchange spreads such holes too far, and so can a hybrid on the same symmetric structure. A real crystal would probably trap them, on single anions or in bonds between two, and not be a magnetic metal."]}}